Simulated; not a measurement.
{"formula": "SrScSi4", "space_group": "Pbam", "property": "plasma frequency and Fermi velocity", "method": {"name": "r²SCAN", "program": "The DFT code and BoltzTraP2 26.3.1", "known_error": "In our tests on 28 metals, its plasma frequencies missed the measured ones by 13% in the median and were mostly too high, most of all in the magnets Fe and FeSn, at 1.7 and 2.6 times the measured."}, "notes": ["BoltzTraP2 interpolated the bands from 1377 irreducible k-points. The sums over the Fermi surface are at 300 K, without spin–orbit coupling. The plasma frequency is Drude's, unscreened. All electrons are taken to have one mean free path λ, which isn't calculated. Correlations that make electrons heavier are left out."], "structure": {"cell": {"a": 7.782, "b": 15.262, "c": 4.087}, "sites": [["Sr", "4g", 0.1209, 0.1524, 0], ["Sc", "4g", 0.1277, 0.4134, 0], ["Si", "4h", 0.0286, 0.6927, 0.5], ["Si", "4h", 0.128, 0.9558, 0.5], ["Si", "4h", 0.1234, 0.5454, 0.5], ["Si", "4h", 0.2263, 0.8076, 0.5]], "relaxed_in": "r²SCAN", "starting_structure": "a calculated one from the Alexandria database"}, "values": {"plasma_frequency_eV": 2.85, "rms_fermi_velocity_1e5_m_per_s": 3.92, "resistivity_times_mean_free_path_1e-16_ohm_m2": 25.6, "lowest_plasma_frequency_eV": 2.25, "highest_plasma_frequency_eV": 3.33, "resistivity_times_mean_free_path_along_best_axis_1e-16_ohm_m2": 20.4, "resistivity_times_mean_free_path_along_worst_axis_1e-16_ohm_m2": 35.6}, "ground_state": {"method": "r²SCAN", "program": "dft", "energy_above_hull_meV_per_atom": 103, "magnetic_order": "none"}, "notes_on_the_results": {"notes": ["The plasma frequency is 3.33 eV along a, 2.88 along b and 2.25 along c, with a root mean square of 2.85. On their own k-mesh, these sums have 0.41 states per eV and atom at the Fermi level.", "The resistivity times λ is 20.4 × 10⁻¹⁶ Ω m² along a, 25.1 along b and 35.6 along c, with a harmonic mean of 25.6."]}, "run_times": {"this_property": ["r²SCAN single point with band energies, 10 runs (24 atoms, 96 k-points): from 12 s (bands at 84 k-points) to 1.7 min (bands at 688 k-points) on 16 vCPUs, summing to 9.2 min.", "BoltzTraP2, band interpolation and Boltzmann transport, 5 runs (24 atoms, 8 bands): from 2 s (42 irreducible k-points) to 10 s (1,377 irreducible k-points) on 4 vCPUs (AMD EPYC), summing to 19 s.", "Together these used 2.5 vCPU-hours."]}}